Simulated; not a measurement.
{"subject": "Segregation of H as an interstitial to the coincidence interface of Si-terminated CoSi2(111) with N-terminated wurtzite AlN(000-1)", "series": ["Guests as interstitials at the coincidence interface of Si-terminated CoSi2(111) with N-terminated wurtzite AlN(000-1), in which the guest changes", "H as an interstitial at the interfaces of CoSi2 (fluorite), in which the other material or the faces that meet changes"], "method": "Plane-wave PAW r²SCAN, at a cutoff of 510 eV, with no spin–orbit coupling, zero-point energy or entropy. The periodic cell has 212 sites and one guest for every 1.10 nm² of the interface, 11.3 Å from its images. Its size is fixed, and its second interface, whose atoms are held, is 12.4 Å away across the CoSi2. The learned potential PET-MAD proposed forms at the interface from 66 starts. r²SCAN relaxed 6 of those forms, mostly the likeliest to be lowest. The perfect crystal, in a cell of 96 sites, was searched likewise. Throughout, the perfect crystal included, the guest is an added atom. It may prefer another sort of site, which isn't compared here. A guest beside a vacancy wasn't tried, and a large one may lie lower there. Nor was it tried on the sites of the AlN or inside that, where it may lie lower. Relaxations ran to 0.015 eV/Å, looser than the program's default, on 4 k-points with a Gaussian smearing of 0.25 eV. Each energy is a single point on 25 k-points, at a smearing of 0.15 eV, with a search for lower electronic states, extrapolated to no smearing. In those the program solves a few k-points and interpolates to the rest, which isn't its default, and the search's trials take a coarser mesh. The other cells' meshes are about as dense. The other methods are such single points on r²SCAN's lowest structures, scaled to their own volume of CoSi2: PBEsol (480 eV, lengths × 0.9993) and RPBE (480 eV, lengths × 1.0144). Neighbours are an element's atoms up to 1.25 times as far as its nearest. A segregation energy is a form's energy less that of the guest's lowest form in the perfect crystal, so a negative one means that the interface binds it. Whether the guest would dissolve or precipitate isn't tested.", "known_errors": "In our tests on 6 cases at interfaces, twice the area moved the lowest segregation energy by 0.04 eV on average (8% of the mean size, and at most 0.11 eV), and the change in the work of separation by 0.07 eV on average (8% of the mean size, and at most 0.18 eV). Harder searches on other potentials found a form over 0.05 eV lower, in the bulk or at the interface, in none of 20 random cases, and on the faces in 4 of 20. None of those tests had a compound wire or SiO2. An added guest in a conducting compound has many forms. ", "lab_check": "Too few measurements could be compared to pass or fail our segregation energies at interfaces. Against the only one, a loosely measured enthalpy at Al's interface with Al₂O₃, r²SCAN bound the guest too weakly, by 57% of the measured size.", "clean_interface": {"method": "r²SCAN", "surface_cells_of_wire_and_partner": [9, 13], "angle_between_their_shortest_lattice_vectors_deg": 13.9, "wire_strain_percent": 0, "partner_principal_strains_percent": [0.7, 0.7], "wire_thickness_A": 12.4, "partner_thickness_A": 10.2, "wire_atoms_in_a_full_layer": 27, "wire_atoms_added_at_the_interface": 0, "wires_outer_layers": [{"atoms": 27, "spacing_from_the_partners_first_layer_A": 2.49}], "pairs_across_the_interface": {"Co-Al": {"shortest_A": 2.85, "within_2.96_A": {"pairs_per_nm2": 0.9, "mean_A": 2.85}}, "Co-N": {"shortest_A": 2.1, "within_2.36_A": {"pairs_per_nm2": 2.7, "mean_A": 2.16}}, "Si-Al": {"shortest_A": 2.71, "within_2.78_A": {"pairs_per_nm2": 5.4, "mean_A": 2.74}}, "Si-N": {"shortest_A": 1.81, "within_2.18_A": {"pairs_per_nm2": 9.1, "mean_A": 1.85}}}, "a_layer_of_the_wire": "It has 3 planes, over which its values are means. The outermost plane is 1.77 Å from the partner's first layer.", "work_of_separation_J_m2": 3.28, "work_of_adhesion_against_a_perfect_face_J_m2": 3.28, "work_of_parting_one_layer_within_the_wire_J_m2": 2.78, "found_by": "learned potentials' searches over translations and the number of the wire's formula units, with the lowest forms relaxed in r²SCAN. The orientation and termination were chosen, and the interface was kept sharp."}, "in_the_perfect_crystal": [{"form": "interstitial", "r²SCAN": {"nearest_site_of_the_clean_cell_A": 1.56, "guest_to_neighbours_A": {"Co": [1.45], "Si": [1.99, 1.99, 2.0, 2.0]}, "guest_Voronoi_volume_A3": 8.6, "largest_move_of_the_host_A": 0.11, "guest_Bader_charge_e": -0.3}}], "at_the_interface": [{"form": "interstitial, on the plane", "such_places_per_nm2": 0.91, "r²SCAN": {"nearest_site_of_the_clean_cell_A": 0.86, "guest_to_neighbours_A": {"N": [1.03]}, "guest_Voronoi_volume_A3": 11.8, "largest_move_of_the_host_A": 1.48, "guest_Bader_charge_e": 0.37, "segregation_energy_eV": -1.24}}, {"form": "interstitial, 2.7 Å from the plane", "such_places_per_nm2": 0.91, "r²SCAN": {"nearest_site_of_the_clean_cell_A": 1.72, "guest_to_neighbours_A": {"Co": [1.66, 1.76, 1.82], "Si": [2.12, 2.42, 2.52]}, "guest_Voronoi_volume_A3": 9.8, "largest_move_of_the_host_A": 0.1, "guest_Bader_charge_e": -0.28, "segregation_energy_eV": -1.02}}, {"form": "interstitial, 2.9 Å from the plane", "such_places_per_nm2": 0.91, "r²SCAN": {"nearest_site_of_the_clean_cell_A": 1.67, "guest_to_neighbours_A": {"Co": [1.61, 1.64], "Si": [2.15, 2.24, 2.4, 2.59]}, "guest_Voronoi_volume_A3": 10.1, "largest_move_of_the_host_A": 0.09, "guest_Bader_charge_e": -0.23, "segregation_energy_eV": -0.99}}, {"form": "interstitial, on the plane", "such_places_per_nm2": 0.91, "r²SCAN": {"nearest_site_of_the_clean_cell_A": 0.87, "guest_to_neighbours_A": {"N": [1.04]}, "guest_Voronoi_volume_A3": 10.9, "largest_move_of_the_host_A": 0.65, "guest_Bader_charge_e": 0.33, "segregation_energy_eV": -0.78}}, {"form": "interstitial, 0.6 Å from the plane", "such_places_per_nm2": 0.91, "r²SCAN": {"nearest_site_of_the_clean_cell_A": 1.48, "guest_to_neighbours_A": {"Co": [1.44], "Si": [1.78], "Al": [1.94]}, "guest_Voronoi_volume_A3": 8.8, "largest_move_of_the_host_A": 0.08, "guest_Bader_charge_e": -0.49, "segregation_energy_eV": -0.5}}], "lowest_form": {"segregation_energy_eV": {"r²SCAN": -1.24, "PBEsol": -1.04, "RPBE": -1.29}, "agreement": "The methods agree on the sign. In r²SCAN, PBEsol and RPBE the interface binds the guest. They span 0.25 eV, or 19% of the largest."}, "cohesion": {"method": "The cell is parted between its two materials by 13 Å of vacuum, with a dipole correction, and relaxed. The change in the work of separation is the guest's energy on the faces less that in its lowest form at the interface (Rice and Wang's measure), so a positive one strengthens it and a negative one embrittles it. This is ideal brittle parting, with no plasticity, and it matters only as far as the guest gathers there. r²SCAN relaxed 4 of the potential's forms on the faces. The two materials stay joined at the cell's second interface.", "lab_check": "This sort missed its lab check, of the sign of a guest's effect on adhesion. With the guest in the lowest form that counted on either face, r²SCAN (in some cases r²SCAN+rVV10) had the right sign in 12 of 13 cases where it lowers a measured adhesion, and in 6 of 11 where it raises one (3 of 11 before we found values on oxides' faces unsound, and stopped counting them). With the guest kept on the wire's face those were 9 of 13 and 9 of 11. Most of the measurements are loose, and a bare face can be far more reactive than a real one.", "doubts": ["Some of these results are doubtful; see the notes after them."], "with_the_guest_on_the_face_of_the_wire": {"form": "added, 0.8 Å beyond the outermost plane of the face of CoSi2", "r²SCAN": {"guest_to_neighbours_A": {"Co": [1.6], "Si": [1.72]}, "largest_move_of_the_host_A": 0.08, "guest_Bader_charge_e": -0.45, "change_in_work_function_eV": -0.07, "segregation_energy_eV": -1.44}, "change_in_work_of_separation_eV_per_guest": {"r²SCAN": -0.21, "PBEsol": -0.24, "RPBE": 0.01}, "at_this_coverage": {"r²SCAN": {"J_m2": -0.03, "percent_of_the_clean_work": -0.9}}, "agreement": "In r²SCAN and PBEsol it lowers the work of this parting, which isn't the easiest. In RPBE the value is within 0.05 eV of zero. They span 0.25 eV, or 104% of the largest."}, "with_the_guest_on_the_face_of_the_other_material": {"form": "added, 1.1 Å beyond the outermost plane of the face of AlN", "r²SCAN": {"guest_to_neighbours_A": {"N": [1.02]}, "largest_move_of_the_host_A": 0.22, "guest_Bader_charge_e": 0.37, "change_in_work_function_eV": -0.17, "segregation_energy_eV": -3.38}, "change_in_work_of_separation_eV_per_guest": {"r²SCAN": -2.14, "PBEsol": -2.32, "RPBE": -2.02}, "at_this_coverage": {"r²SCAN": {"J_m2": -0.31, "percent_of_the_clean_work": -9.5}}, "agreement": "The methods agree on the sign. In r²SCAN, PBEsol and RPBE it lowers the work of separation of the interface. They span 0.30 eV, or 13% of the largest."}, "notes_on_the_results": {"doubts": ["In r²SCAN, PBEsol and RPBE, on the faces, the cell without the guest is magnetic, and the guest can change its moments.", "The clean CoSi2 parts more easily within itself, so this isn't where the joint would break, and its own atoms may also gain by staying on the other face."]}}, "structure": {"about": "The lowest form at the interface, relaxed in r²SCAN, in Å, from the guest outwards. The interface is normal to z.", "cell": [[11.276, 0.0, 0.0], [-5.638, 9.765, 0.0], [-1.147, 0.171, 22.609]], "atoms": "H 0.00 0.00 0.00; N 0.03 0.05 1.03; Al -1.75 0.50 1.46; Al 0.42 -1.71 1.57; Al 1.25 1.42 1.52; Co -1.40 -0.18 -2.02; Si 0.44 1.11 -2.32; Si 0.45 -1.48 -2.17; Si -1.69 2.05 -1.00; Si 2.60 1.28 -0.97; N -2.06 2.24 0.82; N -0.78 -2.92 0.93; N 2.95 0.98 0.83; Si 1.98 -2.46 -0.70; N 2.16 -2.19 1.05; N -3.10 -0.72 0.84; Co 2.58 -0.75 -1.97; N 0.89 3.11 0.91; Co 0.40 3.20 -1.22; Si -3.26 -0.96 -0.94; Co -0.10 -3.54 -1.21; Si -1.89 -2.54 -2.02; Al 3.36 -0.80 1.50; N -1.73 0.56 3.34; Al -2.52 -2.49 1.43; N 0.46 -1.66 3.44; N 1.31 1.35 3.40; Al -0.79 3.56 1.47; Al 0.01 0.09 3.99; Si -3.35 0.94 -2.55; Si -1.56 0.23 -4.17; Si 2.21 0.18 -4.03; Si 4.53 -1.35 -0.94; Co 0.36 1.27 -4.65; Al -0.30 -4.60 1.48; N -2.55 -2.41 3.35; N 3.46 -0.86 3.38; Al -3.82 2.82 1.34; Si 0.22 -3.34 -3.68; N -0.86 3.59 3.37; Al -3.03 -0.68 3.93; Si 4.28 0.58 -2.54; Al -0.84 -2.92 3.99; Al -4.85 -0.14 1.35; Al -2.15 2.32 3.92; Al 2.78 -3.90 1.56; Al 2.19 -2.15 3.99; Co -1.59 -2.04 -4.34; Co -3.53 3.06 -1.94; Si -1.65 4.16 -2.39; Al 3.05 0.89 3.96; Al 2.15 4.39 1.44; Al 0.90 3.11 3.94; Si 0.29 3.36 -3.84; Co 2.06 -2.05 -4.30; Si 1.78 -4.82 -0.84; Si 2.20 4.06 -2.44; N 5.03 -1.37 0.84; Co 4.05 2.72 -2.05; Co 3.70 -3.34 -1.84; Co -5.07 -0.42 -2.06; Si 0.31 -0.96 -5.40; N -5.23 1.65 0.74; Si -5.26 1.74 -1.13; N -0.36 -4.67 3.38; N -4.77 -0.15 3.28; N -3.87 2.82 3.27; N 2.67 -3.90 3.42; N 0.03 0.09 5.87; N 2.20 4.36 3.36; Co -3.41 1.27 -4.84; Si -3.46 -3.30 -3.76; Si -1.51 2.36 -5.55; N -4.12 4.63 0.95; Co 4.07 1.25 -4.70; Si -3.45 3.40 -4.15; N 4.53 -4.41 0.94; Si 2.18 2.32 -5.57; Si 4.08 -3.10 -4.00; Si -3.40 -0.99 -5.46; N -3.01 -0.67 5.84; N -2.14 2.32 5.80; N -0.84 -2.92 5.89; N 2.19 -2.17 5.88; N 0.91 3.11 5.82; Co -1.54 4.51 -4.67; N 3.07 0.87 5.86; Al 5.72 -3.07 1.52; Al 5.21 -1.37 3.95; Al -1.70 0.58 6.43; Al -5.19 1.60 3.89; Al 1.32 1.37 6.43; Al 0.45 -1.67 6.49; Si -5.26 0.18 -4.21; Co 2.15 4.45 -4.69; Si 4.06 -0.98 -5.40; Si 5.94 -2.64 -2.29; Si 5.25 -4.46 -0.75; Si -1.60 -4.15 -5.42; Si 0.32 1.24 -6.98; Si 2.17 -4.16 -5.40; Si -5.49 4.16 -2.40; N 5.67 -3.11 3.39; Si -1.56 -2.04 -6.86; Al -0.84 3.59 6.34; Al -2.57 -2.42 6.47; Al 3.48 -0.90 6.44; Al 4.39 -4.41 3.96; Al -4.28 4.58 3.95; Al -6.96 2.21 1.36; Si 2.16 -2.03 -6.83; Co 0.30 -0.96 -7.67; Co 6.03 -2.05 -4.52; N -5.17 1.59 5.81; N -6.92 2.12 3.29; N 5.22 -1.40 5.85; Si -3.42 1.25 -7.10; Al -4.74 -0.17 6.42; Al 2.63 -3.94 6.44; Al -0.40 -4.67 6.47; Al -3.86 2.83 6.42; Si -5.32 2.34 -5.55; Al 2.19 4.37 6.42; Si 4.06 1.25 -7.02; N 7.39 -3.63 0.94; Co -1.53 2.34 -7.85; N -7.33 4.01 0.90; Co -5.34 4.48 -4.69; Si -1.56 4.50 -6.99; Co 2.18 2.33 -7.85; Co -3.42 -0.97 -7.72; N -1.67 0.58 8.33; N 4.36 -4.41 5.83; Co 7.51 -3.88 -1.16; N 1.33 1.40 8.33; N 0.47 -1.66 8.40; N -4.30 4.57 5.85; Si 2.18 4.49 -6.99; Si -1.56 0.14 -8.52; Si -7.36 4.59 -0.83; Co 4.05 -0.97 -7.66; Si 2.18 0.13 -8.50; Co -1.57 -4.17 -7.71; N -0.84 3.58 8.19; Al 0.10 0.12 9.00; Si -7.23 3.41 -4.16; Co 2.20 -4.16 -7.70; Si 0.32 -3.10 -8.51; N 3.47 -0.90 8.34; N -2.58 -2.41 8.38; Al 5.66 -3.17 6.42; Si 5.96 -4.20 -5.50; Al 7.42 -3.65 3.94; Al -7.34 3.87 3.93; Si 0.33 3.42 -8.58; Si 5.97 -2.04 -6.93; Al -2.06 2.35 8.91; Al 3.07 0.87 8.89; Al -2.99 -0.61 8.98; Al 0.84 3.15 8.91; Al 2.24 -2.21 8.98; N -3.82 2.79 8.31; N -4.74 -0.19 8.32; N 2.61 -3.97 8.34; Al -0.84 -2.92 9.11; N -0.40 -4.68 8.39; N 2.17 4.38 8.33; Al -6.90 2.11 6.43; Co -5.32 2.33 -7.79; Si -3.43 -3.11 -8.55; Si -3.44 3.44 -8.54; Si -5.33 4.50 -6.99; Si 4.07 -3.09 -8.52; Si 0.29 -0.95 -9.94; N 7.40 -3.65 5.85; N -7.34 3.86 5.84; Si 5.95 0.12 -8.44; Al -5.15 1.57 8.89; Al 5.21 -1.42 8.88; Al -3.94 -3.62 9.00; Si -1.55 2.36 -10.12; N 5.61 -3.20 8.32; Si 2.18 2.33 -10.11; Si -3.44 -0.96 -9.99; Co 5.95 -4.19 -7.82; Si 4.05 -0.92 -9.95; Al 4.35 -4.51 8.90; Si -1.54 -4.19 -9.98; Al -4.32 4.50 9.00; Co -1.57 0.14 -10.86; N -6.88 2.11 8.33; Si 2.20 -4.14 -9.98; Co 2.12 0.12 -10.85; Si -0.84 1.37 11.19; Co 0.32 -3.09 -10.88; Si 1.04 -1.85 11.27; Si -5.31 2.35 -10.02; Si -7.20 3.42 -8.54; Si -2.68 -1.84 11.26; Si 2.92 1.38 11.30; Co -0.83 3.59 11.30; Co -3.44 3.51 -10.92; Co 4.07 -3.07 -10.87; Co 4.09 3.42 -10.89; Si 1.09 4.68 11.17; Al -7.41 3.83 8.97; Co 5.95 0.16 -10.71; Si -4.61 1.43 11.29; Si 4.83 -1.82 11.29; Si -2.73 4.72 11.18; Si 5.98 -4.18 -10.10; Si -6.48 4.70 11.25; Co 7.90 -3.14 -10.92"}, "run_times": ["relaxations with the learned potential PET-MAD, which propose the guest's sites, 3 runs (96 to 212 atoms): 172 to 866 s each on 16 vCPUs (AMD EPYC, Intel Xeon).", "r²SCAN relaxation, 11 runs (96 to 213 atoms): 70 to 429 s each on 8 vCPUs (AMD EPYC, Intel Xeon).", "r²SCAN single point, with a search for lower electronic states, in the DFT code, 2 runs (96 to 97 atoms): 477 to 479 s each on 8 vCPUs (AMD EPYC).", "PBEsol stresses of the perfect crystal, for its lattice, in the DFT code (3 atoms): 6 s on 16 vCPUs (AMD EPYC).", "PBEsol single point, with a search for lower electronic states, in the DFT code, 2 runs (96 to 97 atoms): 230 to 275 s each on 8 vCPUs (AMD EPYC).", "RPBE stresses of the perfect crystal, for its lattice, in the DFT code (3 atoms): 6 s on 16 vCPUs (AMD EPYC).", "RPBE single point, with a search for lower electronic states, in the DFT code, 2 runs (96 to 97 atoms): 225 to 246 s each on 8 vCPUs (AMD EPYC).", "r²SCAN single point, with a search for lower electronic states, in the DFT code, 2 runs (212 to 213 atoms): 1,184 to 1,509 s each on 16 vCPUs (AMD EPYC).", "r²SCAN single point, with a search for lower electronic states, in the DFT code, in which at least one calculation stopped for want of memory, 4 runs (213 atoms): 865 to 1,258 s each on 16 vCPUs (AMD EPYC, Intel Xeon).", "r²SCAN single point, with a search for lower electronic states, in the DFT code, 7 runs (212 to 213 atoms): 40 to 114 s each on one H200.", "PBEsol single point, with a search for lower electronic states, in the DFT code, 4 runs (212 to 213 atoms): 22 to 91 s each on one H200.", "PBEsol single point, with a search for lower electronic states, in the DFT code (212 atoms): 445 s on 16 vCPUs (AMD EPYC).", "RPBE single point, with a search for lower electronic states, in the DFT code, 5 runs (212 to 213 atoms): 24 to 84 s each on one H200.", "r²SCAN relaxation (212 atoms): 1,210 s on 16 vCPUs (AMD EPYC).", "r²SCAN relaxation, 5 runs (212 to 213 atoms): 32 to 37 s each on one H200."]}